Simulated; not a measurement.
{"formula": "PtCuAu6", "space_group": "P4/mmm", "property": "electric field gradients and quadrupole couplings", "method": {"name": "r²SCAN", "program": "dft", "known_error": "These runs use's own PAW data, which differ from the ground state's."}, "notes": ["The gradients are for atoms at rest. Vzz is the tensor's principal value of largest size. A coupling is the size of eQVzz/h, for the isotope's tabulated quadrupole moment Q (Stone, IAEA, INDC(NDS)-0833, 2021). A site's number counts its element's sites in the structure's order.", "Spin–orbit coupling is left out, which can move the gradients at and beside Pt and Au. In our tests it moved some heavy elements' by next to nothing, and Bi's in Bi₂Se₃ by over half.", "We haven't compared a gradient at Pt with measurement, so the known error doesn't cover it."], "caution": "Some of these results are doubtful; see the notes after them.", "values": {"sites": {"Pt": {"Vzz_1e21_V_per_m2": 1.91, "asymmetry": 0.0}, "Cu": {"Vzz_1e21_V_per_m2": -0.47, "asymmetry": 0.0, "isotope": "63Cu", "quadrupole_coupling_size_MHz": 2.48, "highest_NQR_line_MHz": 1.24}, "Au1": {"Vzz_1e21_V_per_m2": -7.38, "asymmetry": 0.72, "Vzz_axis": "at right angles to c (towards a neighbouring Pt)", "isotope": "197Au", "quadrupole_coupling_size_MHz": 97.6, "highest_NQR_line_MHz": 52.8}, "Au2": {"Vzz_1e21_V_per_m2": 1.6, "asymmetry": 0.02, "Vzz_axis": "at right angles to c", "isotope": "197Au", "quadrupole_coupling_size_MHz": 21.2, "highest_NQR_line_MHz": 10.6}}}, "structure": {"cell": {"a": 5.718, "c": 4.05}, "sites": [["Pt", "1a", 0, 0, 0], ["Cu", "1c", 0.5, 0.5, 0], ["Au", "2f", 0, 0.5, 0], ["Au", "4k", 0.2545, 0.2545, 0.5]], "relaxed_in": "r²SCAN", "starting_structure": "a calculated one from the Alexandria database"}, "ground_state": {"method": "r²SCAN", "program": "dft", "energy_above_hull_meV_per_atom": 49, "magnetic_order": "none"}, "notes_on_the_results": {"notes": ["By Löwdin's projections in the DFT code, Au1's d orbitals hold 9.75 electrons, and dxy + dx²−y² − (dxz + dyz)/2 − dz² is +0.02, with z along the axis of Vzz; Au2's d orbitals hold 9.76 electrons, and dxy + dx²−y² − (dxz + dyz)/2 − dz² is 0.00, with z along the axis of Vzz. These counts move charge from anions to cations, so they compare only between sites with like neighbours, and to about 0.03 electron. A positive imbalance makes Vzz more positive, but uneven p orbitals, which aren't counted, often outweigh it.", "The gradient at Pt is what is left of large parts that cancel.", "The gradient at Au1 and Au2 is less sure than the known error says. Those of linear gold(I) were 11 to 38% too small, and those of square-planar gold(III) up to 1.9 mm/s off, most of all where the measured one is near zero.", "At Pt and Cu, a coarser mesh of k-points may change the gradient by up to a quarter, or by 0.04 × 10²¹ V/m² where it is small."]}, "run_times": {"this_property": ["r²SCAN single point with electric field gradients (8 atoms, 2,744 k-points): 26 s on 4 vCPUs (AMD EPYC).", "r²SCAN single point with electric field gradients on a coarser k-mesh as a check (8 atoms, 1,408 k-points): 54 s on 4 vCPUs (Intel Xeon).", "r²SCAN single point (8 atoms, 648 k-points): 28 s on 4 vCPUs (AMD EPYC).", "Together these used 7.2 vCPU-minutes."]}}